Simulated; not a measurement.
{"formula": "Ba2Ta2O7", "space_group": "C2/m", "property": "Seebeck coefficient against doping and temperature", "of": {"carriers": "electrons"}, "method": {"name": "Boltzmann equation at a constant relaxation time, on r²SCAN's bands with spin–orbit coupling", "program": "The DFT code and BoltzTraP2 26.3.1", "known_error": "In our only tests with gaps over 1 eV in r²SCAN, on three oxides and TiCoSb, whose gaps reach 2.2 eV, it fell short of all 14 measured coefficients, typically by a third."}, "notes": ["BoltzTraP2 interpolated the bands from 161 k-points that symmetry leaves distinct, and misses further points near the edges by about 1 meV.", "Each mass is that of one parabolic band with as many electrons and the same conductivity or Seebeck coefficient.", "The values without an axis are for grains of all orientations side by side. In so low a symmetry the axes are the conductivity's principal ones, which are found anew at each doping and temperature.", "While one sign of carrier conducts, the coefficient depends on how the relaxation time changes with energy, and not on its length. The second set of values has scattering in proportion to the density of states, which in doped crystals missed measurements by more, nearly always falling short, and sometimes had the wrong sign.", "The highest power factor is sought among the dopings of 10¹⁷ to 10²¹ per cm³ that give the coefficient the carriers' own sign, and leave the Fermi level within 0.5 eV of the gap.", "Doping only moves the Fermi level in the static crystal's bands, which is crude at 10²¹ per cm³. Phonon drag and polarons are left out, and whether the crystal can be so doped or so heated isn't calculated.", "The remaining notes are on the crystal's structure and ground state.", "In a wide-gap oxide of Ti, V, Nb, Ta, Mo or W, the gap in r²SCAN is typically 0 to 15% below the measured edge of absorption, by our tests."], "caution": "Some of these results are doubtful; see the notes after them.", "structure": {"cell": {"a": 7.961, "b": 10.555, "c": 5.474, "beta": 101.68}, "sites": [["Ba", "4g", 0, 0.304, 0], ["Ta", "4i", 0.2229, 0, 0.4143], ["O", "2c", 0, 0, 0.5], ["O", "4i", 0.3858, 0, 0.7038], ["O", "8j", 0.2396, 0.1428, 0.2298]], "relaxed_in": "r²SCAN", "starting_structure": "a calculated one from the Alexandria database"}, "values": {"net_doping_per_cm3": [1e+18, 1e+19, 1e+20, 1e+21], "seebeck_coefficient_microvolt_per_K": {"300 K": [-416, -224, -74, null], "600 K": [-506, -310, -132, null], "900 K": [-558, -361, -174, -44]}, "seebeck_coefficient_with_scattering_by_density_of_states_microvolt_per_K": {"300 K": [-366, -180, -48, null], "600 K": [-456, -262, -93, null], "900 K": [-506, -309, -126, 31]}, "seebeck_coefficient_by_axis_microvolt_per_K": {"best conducting": {"300 K": [-416, -225, -75, null], "600 K": [-507, -312, -135, null], "900 K": [-563, -366, -181, -62]}, "second": {"300 K": [-416, -224, -74, null], "600 K": [-506, -310, -132, null], "900 K": [-557, -360, -174, -39]}, "third": {"300 K": [-416, -224, -74, null], "600 K": [-504, -308, -130, null], "900 K": [-553, -356, -167, -18]}}, "conductivity_over_relaxation_time_1e18_per_ohm_m_s": {"300 K": [0.051, 0.5, 4.8, null], "600 K": [0.049, 0.49, 4.7, null], "900 K": [0.046, 0.46, 4.4, 26]}, "conductivity_over_relaxation_time_by_axis_1e18_per_ohm_m_s": {"best conducting": {"300 K": [0.055, 0.54, 5.3, null], "600 K": [0.053, 0.53, 5.2, null], "900 K": [0.051, 0.51, 5.0, 35]}, "second": {"300 K": [0.049, 0.49, 4.7, null], "600 K": [0.047, 0.47, 4.5, null], "900 K": [0.045, 0.45, 4.3, 25]}, "third": {"300 K": [0.048, 0.48, 4.6, null], "600 K": [0.046, 0.46, 4.4, null], "900 K": [0.043, 0.43, 4.1, 19]}}, "fermi_level_above_the_conduction_band_bottom_eV": {"300 K": [-0.06, 0.01, 0.14, null], "600 K": [-0.17, -0.05, 0.12, null], "900 K": [-0.31, -0.13, 0.09, 0.48]}, "conductivity_mass_in_electron_masses": {"300 K": [0.56, 0.56, 0.58, null], "600 K": [0.58, 0.58, 0.6, null], "900 K": [0.61, 0.61, 0.63, 1.1]}, "seebeck_mass_in_electron_masses": {"300 K": [0.55, 0.55, 0.55, null], "600 K": [0.55, 0.55, 0.55, null], "900 K": [0.55, 0.55, 0.55, 0.5]}, "highest_power_factor_over_relaxation_time_1e10_W_per_m_K2_s": {"300 K": 3.1, "600 K": 8.3, "900 K": 14}, "doping_at_that_power_factor_per_cm3": {"300 K": 4e+19, "600 K": 9e+19, "900 K": 1e+20}, "seebeck_coefficient_at_that_power_factor_microvolt_per_K": {"300 K": -129, "600 K": -140, "900 K": -152}, "gap_of_these_bands_eV": 4.7}, "ground_state": {"method": "r²SCAN", "program": "dft", "energy_above_hull_meV_per_atom": 145, "magnetic_order": "none"}, "notes_on_the_results": {"notes": ["The bands have a gap of 4.70 eV, against a gap of 4.71 eV without spin–orbit coupling.", "Within 0.3 eV of their bottom, the conduction bands have minima at Γ (one valley).", "A null Seebeck coefficient at one doping is where the Fermi level would lie over 0.5 eV beyond the gap, which wasn't calculated.", "The remaining notes are on the crystal's structure and ground state.", "Another structure of this formula, one from the Materials Project in space group Cmcm, lies 132 meV per atom below the crystal."]}, "run_times": {"this_property": ["r²SCAN+SOC single point with band energies, 3 runs (11 atoms, 48 k-points): from 14 s (bands at 35 k-points) to 27 s (bands at 91 k-points) on 16 vCPUs (Intel Xeon), summing to 62 s.", "BoltzTraP2, band interpolation and Boltzmann transport (11 atoms, 12 bands, 161 irreducible k-points): 6 s on 4 vCPUs (AMD EPYC).", "BoltzTraP2, band interpolation and search for valleys (11 atoms, 12 bands, 161 irreducible k-points): 3 s on 4 vCPUs (AMD EPYC).", "Together these used 17 vCPU-minutes."]}}